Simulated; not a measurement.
{"formula": "Ag4Au4Sb", "space_group": "I4/mmm", "property": "orbital make-up of the electronic states", "method": {"name": "r²SCAN, with Löwdin's projections of the states", "program": "our DFT code", "known_error": "In our tests on 61 crystals, our DFT code and VASP agreed within 0.05 eV on a centre and 1 point on a share nine times in ten, but another choice of orbitals often changes a share by 10 to 60% of itself, and typically moves a centre by 0.1 eV, or by 0.3 for an early metal's d and 0.7 for a metal's p."}, "notes": ["Our DFT code projects the states on free atoms' orbitals, made orthogonal by Löwdin's method, and our own script averages over energy, so counts and shares are approximate.", "A shell's centre is the mean energy of the middle 80% of its filled states, over all its element's atoms, and its marks are the means around their 10% and 90% points. Its count includes its share of the bonds, so a formally empty shell has one too.", "Energies are from the Fermi level, and states are counted down to −12 eV, or −17 for Sb 5s and Sb 5p. A shell may have gaps between its marks, so its centre is a mean and needn't be a level. Weight in a distant band can pull a mark far out, and the centre too.", "Densities of states are of both spins, and are converged to about 5%, except beside narrow peaks and in dips. Those at the Fermi level are averaged over about 0.1 eV, so beside a steep edge they take in its tail.", "These states are calculated without spin–orbit coupling, which would split Au 5d and Sb 5p."], "caution": "Some of these results are doubtful; see the notes after them.", "structure": {"cell": {"a": 8.724, "c": 4.312}, "sites": [["Ag", "8h", 0.3297, 0.3297, 0], ["Au", "8i", 0.3357, 0, 0], ["Sb", "2a", 0, 0, 0]], "relaxed_in": "r²SCAN", "starting_structure": "a calculated one from the Alexandria database"}, "values": {"filled_shells": {"Ag 4d": {"electrons_per_atom": 9.9, "centre_eV": -4.79, "lower_mark_eV": -6.2, "upper_mark_eV": -3.2}, "Au 5d": {"electrons_per_atom": 9.8, "centre_eV": -4.41, "lower_mark_eV": -6.2, "upper_mark_eV": -2.8}, "Sb 5s": {"electrons_per_atom": 1.8, "centre_eV": -9.52, "lower_mark_eV": -11.1, "upper_mark_eV": -2.2}, "Sb 5p": {"electrons_per_atom": 3.7, "centre_eV": -3.9, "lower_mark_eV": -6.9, "upper_mark_eV": -0.6}}, "states_at_the_fermi_level_per_eV_per_atom": 0.29, "mean_states_per_eV_per_atom_in_ranges_from_the_fermi_level": {"−1.5 to 0 eV": 0.3, "−0.3 to 0 eV": 0.28, "0 to 0.3 eV": 0.31, "0 to 1.5 eV": 0.26}, "shares_at_the_fermi_level_percent": {"Sb 5p": 23, "Au 5d": 12, "Ag 4d": 8, "Sb 5s": 2, "the rest": 55}, "states_at_the_fermi_level_per_eV_per_atom_of_its_element": {"Ag 4d": 0.051, "Au 5d": 0.08, "Sb 5s": 0.064, "Sb 5p": 0.6}}, "ground_state": {"method": "r²SCAN", "program": "our DFT code", "energy_above_hull_meV_per_atom": 62, "magnetic_order": "none"}, "notes_on_the_results": {"notes": ["Within 1.5 eV of the Fermi level the density of states, per eV and atom and averaged over about 0.1 eV, is highest (0.36) at −1.35 eV. Within 1.5 eV of the Fermi level it is lowest (0.23) at +1.00 eV.", "The rest of the states lies in shells that aren't named, such as most elements' outer s, or in no orbital, as between the atoms. At the Fermi level it is so large that the named shells are a poor description. Most metals' empty p shells aren't projected on, so their neighbours' counts and shares take in part of that weight."]}, "run_times": {"this_property": ["Our DFT code, r²SCAN single point with density of states (9 atoms, 9×9×9 k-mesh, 17×17×17 k-mesh for the density of states): 26 s on 16 vCPUs (AMD EPYC)."]}}